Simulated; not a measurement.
{"film": "amorphous InGaZnO₄ (cooled at 3 K/ps)", "defect": "an oxygen vacancy", "method": "Plane-wave PAW DFT in VASP 6.6.1, with the potentials In_d, Ga_d_GW, Zn, O and H, at 450 eV, in a periodic amorphous cell of about 72 metal atoms, made self-consistent at the one k-point (¼, ¼, ¼). Each run begins with a rough one in PBEsol, which in a charged cell gives a BRMIX warning, as it starts from neutral atoms. Every run is a single point at a structure that r²SCAN relaxed in our DFT code, in a cell that a learned potential had quenched. A defect's structure is a minimum from a search about one site. It needn't be the lowest there, nor its charge the stable one. The cell has one defect for about 100 O, and a uniform background cancels any charge. Its O are matched to the perfect film's by the least movement, which also names any vacant site, and a distance from the defect is from the nearest of that site and its H. r²SCAN and LAK are meta-GGAs, and HSE06 is a screened hybrid. A quadrupole coupling, as NMR sees it, is C_Q = eQV_zz/h, where V_zz is the largest principal value in size of the electric field gradient at the nucleus, with the atoms at rest and no spin. η is that tensor's asymmetry, from 0 to 1, and near 1 the sign of C_Q means little. Q is 2.85783 for ²H, −25.58 for ¹⁷O, 772 for ¹¹⁵In, 107 for ⁷¹Ga and 122 for ⁶⁷Zn, in mb (Pyykkö, Mol. Phys. 116, 1328, 2018), the last good to 8%. The cores are frozen, so their polarisation is left out. The atoms described are any H, any hydroxyl's O, the nearest metal to any H on metal and, where electrons are trapped, the nearby metal or pair of metals whose spheres gain most s electrons in r²SCAN. Beside an H, those must also match the metals that hold the electrons in our DFT code. If that leaves no O or no metal, the most changed one is added, which is that within 4 Å whose 1s level the defect moves most, up or down. In, Ga and Zn count as bonded to O within 2.65, 2.35 and 2.5 Å, and to H within 2.45, 2.2 and 2.25, and H to O within 1.3.", "film's_making": "The film is modelled by 8 cubic, periodic and stoichiometric cells of 168 atoms, with no surface and no hydrogen of their own. A learned potential cooled each from a melt, at 3 K/ps from 1,900 to 700 K, at no pressure. r²SCAN relaxed the cells to zero pressure, though a cube keeps a shear stress of about 1 GPa, and aged them: it put a vacancy (neutral, and +2) or a proton at each O, or a hydride beside each metal atom, relaxed, undid that and relaxed again, and kept any form that was over 0.04 eV lower with no O–O or metal–metal bond. A wider search can still find lower ones. A sputtered or ALD film isn't made so, and its structure may differ.", "known_errors": "Against PySCF's r²SCAN with all electrons in 11 small molecules, the gradients at In, Ga and Zn were on average 10 to 12% too small with the usual potentials, and 2 to 4% with semicore ones, which free the next s and p shells. With either they were about 4% too small at O, and 3% too large at H. In four cells of amorphous InGaZnO₄, semicore potentials raised In's by 10%, Ga's by 9% and Zn's by 4%. No value here is corrected for that. In five defects' cells with the usual potentials, a cutoff of 600 eV or four k-points moved an element's in r²SCAN by under 1% on average. No larger cell was tried, and no second code has repeated a film.", "lab_check": "Against seven measured couplings of Zn, Ga and O in crystalline oxides and hydroxides, r²SCAN's median miss was 20%, which misses our bar of 15%, LAK's 20% and HSE06's 18%. r²SCAN's were 20 to 26% too small at three Ga, 43% at the one Zn, and up to 17% too large at three O. With semicore potentials, which we tried afterwards, its median miss was 18%. We found none at In or H, or in a film.", "series": "Quadrupole couplings: oxygen vacancies in amorphous InGaZnO₄ (cooled at 3 K/ps)", "cell": {"name": "cell 5, site 127", "atoms_with_no_defect": "In24 Ga24 Zn24 O96", "side_Å": 12.88, "film's_density_g/cm³": 5.88}, "charge": "0", "metals_about_the_vacant_site_in_the_perfect_film": "In2Zn", "atoms_within_4_Å_of_the_defect_or_described_below,_by_their_numbers_in_this_cell,_xyz_in_Å": "the vacant site: 0.00 0.00 0.00; Zn 52: -1.52 0.58 0.17; In 17: 0.30 -1.17 1.41; In 8: 0.77 -0.80 -1.52; O 133: 0.96 -2.63 -0.14; O 103: -1.73 0.97 2.07; O 128: 0.92 0.57 2.75; O 163: 0.32 0.84 -2.83; O 123: -1.33 -1.87 -2.01; O 114: -0.15 2.91 0.94; O 89: -1.86 2.08 -1.25; O 122: -1.47 -2.19 1.85; O 76: 2.94 -0.41 -1.26; O 156: 2.59 1.88 0.58; Ga 28: -0.25 2.03 2.61; O 110: -3.51 0.25 -0.08; Zn 50: -3.03 -1.28 -1.38; Ga 35: 1.65 3.38 0.85; Ga 44: -1.61 3.50 -0.08; Ga 24: 3.51 1.35 -0.94; O 102: 1.71 -2.04 2.82; Zn 70: -1.34 1.69 -3.24; O 108: 1.17 -2.04 -3.23", "nuclei": [{"nucleus": "¹⁷O of atom 108", "is": "the most changed O within 4 Å", "neighbours_(and_how_many_O_each_metal_has)": "Ga at 1.82 Å (4 O), Zn at 2.04 Å (4 O), In at 2.15 Å (5 O)", "from_the_defect_Å": 4.0, "in_the_perfect_film": "Ga at 1.82 Å (4 O), Zn at 2.03 Å (4 O), In at 2.10 Å (6 O)", "moved_from_there_Å": 0.09, "in_the_perfect_film_in_r²SCAN": {"C_Q_MHz": 3.58, "η": 0.62}, "C_Q_MHz": {"r²SCAN": 3.73, "LAK": 3.54, "HSE06": 3.87}, "η": {"r²SCAN": 0.6, "LAK": 0.59, "HSE06": 0.64}}, {"nucleus": "¹¹⁵In of atom 17", "is": "a metal with a share of the trapped electrons", "neighbours": "O at 2.09, 2.18, 2.23 and 2.28 Å; nearest metal Zn at 2.81 Å", "from_the_defect_Å": 1.86, "in_the_perfect_film": "O at 2.04, 2.07, 2.11, 2.21 and 2.28 Å; nearest metal Zn at 3.20 Å", "moved_from_there_Å": 0.19, "s_electrons_gained_in_r²SCAN": 0.07, "in_the_perfect_film_in_r²SCAN": {"C_Q_MHz": -224, "η": 0.77}, "C_Q_MHz": {"r²SCAN": 129, "LAK": 136, "HSE06": 140}, "η": {"r²SCAN": 0.79, "LAK": 0.89, "HSE06": 0.83}}], "other_atoms_within_4_Å": {"columns": "the atom (and its neighbours), its distance from the defect in Å, C_Q in MHz in the perfect film in r²SCAN, the same here in r²SCAN, LAK and HSE06, and η here in r²SCAN", "rows": ["Zn 52 (3 O, was 4 O) 1.64 28.8 17.6 18.3 18.0 0.35", "In 8 (5 O, was 6 O) 1.89 -288 137 141 145 0.72", "O 133 (In4) 2.81 2.99 3.22 2.97 3.36 0.12", "O 103 (InGaZn) 2.87 4.60 4.38 4.13 4.55 0.77", "O 128 (In3Ga) 2.95 -2.04 1.66 1.60 1.66 0.82", "O 163 (InGaZn) 2.97 5.48 5.64 5.21 5.86 0.22", "O 123 (In2GaZn) 3.05 3.11 2.72 2.58 2.84 0.34", "O 114 (Ga3) 3.06 5.45 4.90 4.57 5.12 0.31", "O 89 (GaZn3) 3.06 -3.46 -2.82 -2.58 -3.00 0.78", "O 122 (InGa2) 3.22 5.24 5.35 5.00 5.55 0.46", "O 76 (In2Ga) 3.22 5.68 5.72 5.30 6.01 0.43", "O 156 (InGa2) 3.25 5.45 5.04 4.72 5.25 0.56", "Ga 28 (5 O, was 4 O) 3.32 -9.9 -12.4 -12.6 -13.1 0.61", "O 110 (InZn4) 3.52 -2.10 -2.47 -2.37 -2.53 0.81", "Zn 50 (4 O) 3.57 -24.4 -23.4 -23.9 -24.5 0.56", "Ga 35 (4 O) 3.85 -25.4 -26.8 -26.8 -28.1 0.78", "Ga 44 (4 O) 3.86 12.1 11.8 11.8 12.5 0.67", "Ga 24 (4 O) 3.87 -10.0 -10.3 -10.3 -10.8 0.36", "O 102 (InGaZn) 3.88 3.47 3.22 3.06 3.34 0.56", "Zn 70 (4 O) 3.89 -19.5 -20.8 -21.0 -21.6 0.75"]}, "run_times": ["r²SCAN ground state, with core levels and field gradients, in VASP, 2 runs (167 to 168 atoms): 863 to 937 s each on 16 vCPUs (AMD EPYC).", "LAK ground state, with core levels and field gradients, in VASP (167 atoms): 653 s on 16 vCPUs (Intel Xeon).", "HSE06 ground state, with core levels and field gradients, in VASP (167 atoms): 4,118 s on 16 vCPUs (AMD EPYC)."]}